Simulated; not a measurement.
{"formula": "MoFeSn", "space_group": "F-43m", "property": "band gap under pressure", "method": {"name": "r²SCAN, from cells of slightly less and more volume with the shape and atoms relaxed, at 0 K", "program": "dft", "known_error": "In our tests of r²SCAN on nine mostly stiff crystals without moments, the gap's dE/d ln V was on average 1.0 eV from the measured one and its dE/dP 7 meV per GPa, though a soft crystal's error per GPa can be many times that."}, "notes": ["The slopes leave out spin–orbit coupling, which can change them.", "The remaining notes are on the crystal's structure and ground state.", "r²SCAN puts the magnetic metals Cr, Fe and Co too low in energy beside many of their compounds, so one that has been made can seem unstable, most of all where that element is among its competing phases.", "In an intermetallic compound, boride, carbide or silicide of a transition metal, the gap in r²SCAN can be too wide as well as too narrow."], "caution": "Some of these results are doubtful; see the notes after them.", "values": {"gap_slope_with_pressure_meV_per_GPa": -0.7, "gap_slope_with_log_volume_eV": 0.13, "least_direct_gap_slope_with_log_volume_eV": null, "hydrostatic_bulk_modulus_GPa": 188}, "structure": {"cell": {"a": 5.844}, "sites": [["Mo", "4a", 0, 0, 0], ["Fe", "4c", 0.25, 0.25, 0.25], ["Sn", "4b", 0.5, 0.5, 0.5]], "relaxed_in": "r²SCAN", "starting_structure": "a calculated one from the Open Quantum Materials Database"}, "ground_state": {"method": "r²SCAN", "program": "dft", "energy_above_hull_meV_per_atom": 228, "band_gap_eV": 0.1, "band_gap_with_spin_orbit_eV": 0.08, "magnetic_order": "none"}, "notes_on_the_results": {"notes": ["With 1% less and more volume (steps of 0.01 in ln V), and the shape and atoms relaxed, the pressure changes by +1.92 and −1.84 GPa, which is a bulk modulus of 188 GPa.", "The r²SCAN gap changes by −1 meV when squeezed and by +1 meV when stretched, so dE/d ln V is 0.13 eV and dE/dP is −0.7 meV per GPa.", "The least direct gap changes by +10 meV when squeezed and by −16 meV when stretched. Those make no single slope. The squeezed side alone gives a dE/d ln V of −0.99 eV and the stretched side −1.58, and neither counts as a result.", "A slope of under 1 eV in the volume is within the method's error, so even its sign is unsure."]}, "run_times": {"this_property": ["r²SCAN relaxation in a fixed cell, 3 runs (3 atoms, 9×9×9 k-mesh, 1 step): 6 s each on 4 vCPUs (Intel Xeon), summing to 18 s.", "r²SCAN single point with band energies, 3 runs (3 atoms, 432 k-points, bands at 98 k-points): 6 s each on 4 vCPUs (Intel Xeon), summing to 18 s.", "Together these used 2.4 vCPU-minutes."]}}